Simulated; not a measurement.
{"formula": "NaScIn2I6", "space_group": "R3", "property": "Bader charges", "method": {"name": "r²SCAN+rVV10, with Bader's analysis of the density", "program": "our DFT code", "known_error": "In our tests on over 100 crystals, our DFT code's and VASP's mean charges of an element differed by 0.01 e in the median, and by about 0.3 e at most, in perchlorates, where our DFT code's match a calculation with all the electrons."}, "notes": ["A Bader charge is not an oxidation state: in a salt it's usually smaller, and in an alloy it also counts how the atoms share the space.", "Our own script averages the atoms' charges, and gives any maximum of the density on a bond between two like atoms of a non-metal or metalloid to those atoms.", "The values leave out spin–orbit coupling.", "The remaining notes are on the crystal's structure and ground state.", "The gap of a halide in r²SCAN+rVV10 is typically 25 to 35% too narrow, by our tests.", "With spin–orbit coupling a gap in r²SCAN+rVV10 is usually too narrow, so it needn't be nearer the real one than the gap without."], "structure": {"cell": {"a": 8.254, "c": 19.847}, "sites": [["Na", "3a", 0, 0, 0], ["Sc", "3a", 0, 0, 0.4946], ["In", "3a", 0, 0, 0.2787], ["In", "3a", 0, 0, 0.7895], ["I", "9b", 0.0143, 0.4185, 0.2411], ["I", "9b", 0.0818, 0.72, 0.0746]], "relaxed_in": "r²SCAN+rVV10", "starting_structure": "a calculated one from the Alexandria database"}, "values": {"mean_charges_e": {"Na": 0.86, "Sc": 1.8, "In": 0.67, "I": -0.67}, "mean_basin_volumes_Å3": {"Na": 9.9, "Sc": 11.4, "In": 34.4, "I": 50.0}}, "ground_state": {"method": "r²SCAN+rVV10", "program": "our DFT code", "energy_above_hull_meV_per_atom": 50, "magnetic_order": "none"}, "run_times": {"this_property": ["Our DFT code, r²SCAN+rVV10 single point with Bader charges (10 atoms, 5×5×5 k-mesh): 72 s on 4 vCPUs (Intel Xeon)."]}}